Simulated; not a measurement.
{"formula": "Rb2InPuCl6", "space_group": "P2_1/c", "property": "Bader charges", "method": {"name": "r²SCAN+U (U = 1 eV on Pu), with Bader's analysis of the density", "program": "our DFT code", "known_error": "In our tests on over 100 crystals, our DFT code's and VASP's mean charges of an element differed by 0.01 e in the median, and by about 0.3 e at most, in perchlorates, where our DFT code's match a calculation with all the electrons."}, "notes": ["A Bader charge is not an oxidation state: in a salt it's usually smaller, and in an alloy it also counts how the atoms share the space.", "Our own script averages the atoms' charges, and gives any maximum of the density on a bond between two like atoms of a non-metal or metalloid to those atoms.", "The values leave out spin–orbit coupling.", "The remaining notes are on the crystal's structure and ground state.", "With spin–orbit coupling a gap in r²SCAN+U is usually too narrow, so it needn't be nearer the real one than the gap without.", "r²SCAN+U can choose the wrong magnetic order, or give one to a crystal that really has none."], "caution": "The crystal's structure or ground state is in some doubt; see the notes after the results.", "values": {"mean_charges_e": {"Rb": 0.88, "In": 0.82, "Pu": 2.05, "Cl": -0.77}, "mean_basin_volumes_Å3": {"Rb": 29.6, "In": 31.4, "Pu": 20.5, "Cl": 37.0}}, "structure": {"cell": {"a": 7.639, "b": 8.243, "c": 13.014, "beta": 123.16}, "sites": [["Rb", "4e", 0.2128, 0.0772, 0.7444], ["In", "2a", 0, 0, 0], ["Pu", "2d", 0.5, 0, 0.5], ["Cl", "4e", 0.1599, 0.1764, 0.4504], ["Cl", "4e", 0.2607, 0.7217, 0.4314], ["Cl", "4e", 0.3899, 0.0512, 0.2654]], "relaxed_in": "r²SCAN+U (U = 1 eV on Pu)", "starting_structure": "a calculated one from the Alexandria database"}, "ground_state": {"method": "r²SCAN+U", "program": "our DFT code", "energy_above_hull_meV_per_atom": 38, "magnetic_order": "ferromagnetic", "kind_of_order_is_decided_in_this_method": false}, "notes_on_the_results": {"notes": ["The basins leave out 3% of the cell, where the density is under 0.001 electrons per bohr³.", "The remaining notes are on the crystal's structure and ground state.", "The ground state's moments on plutonium are the spins alone, without the orbital moments that spin–orbit coupling brings. The real moments on plutonium, and their order, may be quite different, or they may vanish.", "The magnetic order is undecided, since the lowest states are too close to rank with confidence. The spins lie 7.6 Å or more apart and hardly couple, so they would be paramagnetic at all but the lowest temperatures."]}, "run_times": {"this_property": ["Our DFT code, r²SCAN+U single point with Bader charges (20 atoms, 60 k-points, spin-polarised): 3.2 min on 16 vCPUs (Intel Xeon)."]}}